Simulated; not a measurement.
{"step": "SiBrCH3* → CH3* + SiBr*", "face": "tetragonal MoSi₂(112)", "about": "Part of a network of reactions for the thermal atomic layer deposition of MoSi2 on itself. The slab was cut from the crystal at rev-vdW-DF2's lattice (a = 3.215, c = 7.867 Å), and is 8.3 Å thick, with its lowest 57% of atoms held and Si outermost. In rev-vdW-DF2 it had the lowest surface energy of 19 endings of 9 low-index faces that aren't polar, each in its smallest cell, at chemical potentials midway between those of the film's equilibria with its two neighbouring solids. In rev-vdW-DF2's tests of this slab with Cl, CO and an adatom, a finer k-mesh than the energies' moved an energy of adsorption by up to 0.02 eV (1.8%), a wider cell (where the site was the same) by 0.03 eV (2.3%), and more held layers by 0.09 eV (7.4%), where the percentages are of those energies' mean size. Its outer atoms shift off their symmetric places, in patterns that lie within 0.02 eV a cell of one another. The film is taken to be this form of the crystal, though it may grow in another, or be amorphous.", "method": "Plane-wave PAW DFT in our DFT code. rev-vdW-DF2 made the structures and vibrations, from starts that learned potentials proposed, and r²SCAN+rVV10, optB88-vdW and RPBE are single points on those structures. optB88-vdW is close kin to rev-vdW-DF2, so their agreement shows little, and RPBE has no dispersion, so it binds large fragments too weakly. A star marks what is adsorbed. Each fragment is alone in its cell on a clean face, where a film that grows is crowded and rough. Energies are electronic, with no zero-point energy unless they say so. The slab is Mo24Si60, with its lowest 48 atoms held, in a cell of 1.24 nm² by 25 Å, with a dipole correction. Its k-mesh is 2×2 shifted for structures and 3×3 for energies, which are extrapolated from a Gaussian smearing of 0.2 eV. Each energy had a search for lower electronic states. rev-vdW-DF2's also tested for a magnet, and the other methods have spin only where it found one. Wavenumbers are with the slab held still, so by the reduced mass the stretch of a bond to one of its atoms is too low, by up to about half where that atom is much the lighter. Reactants and products are each at their lowest found, and apart, from runs that aren't among those timed here. Atoms count as bonded within 1.22 times the sum of their covalent radii plus 0.1 Å, and hollows of different stacking aren't told apart.", "search": "The learned potential PET-MAD began 18 scans and 40 guesses with the bonds half made, and refined the lowest, which it also tried at 24 other places. Another learned potential climbed from 32 copies of the lowest tops. DFT tried 1 of the lowest paths, and a lower one may exist. Moves between sites and conformers are taken to be faster than the step. One calculator jumped between all these structures, which is the likely cause of any warning on its trajectory's energy.", "known_errors": ["Against 15 barriers of small molecules on Ru, Rh, Ir and NiAl, derived from measurements (three are those of functionals that match molecular beams, one of them RPBE), the mean absolute error was 0.41 eV (46% of the mean size) in rev-vdW-DF2, 0.50 (55%) in r²SCAN+rVV10, 0.35 (39%) in optB88-vdW and 0.16 (18%) in RPBE. On average rev-vdW-DF2 put the 7 from the gas 0.56 eV (77%) too low, the 5 splittings on the surface 0.29 eV (31%) too low and the 3 recombinations 0.28 eV (22%) too high. In rev-vdW-DF2, 29 differences between them of over 0.2 eV (0.87 on average) were 58% off, and 86% had the right sign. So rev-vdW-DF2 missed our pass mark (0.2 eV and 25%, with differences under 50% off and 85% right in sign). RPBE met it. Trends between faces are barely tested. No measured case had a halogen, a precursor or a large ligand, or was on Mo or a silicide.", "A random 162 steps were searched again on PET-MAD alone, about three times as hard and from another seed. In rev-vdW-DF2 its top was over 0.1 eV lower (about 14% of a typical barrier) in 24, and that much higher in 11. Only 10 of the lower ones were converged saddles that lead to the products, and those were at most 0.5 eV lower.", "As a test of the program alone, VASP made r²SCAN+rVV10 single points on the same structures for 1099 steps of smaller fragments without spin. Its barriers differed from our DFT code's by a mean 0.004 eV (0.6% of their mean size), and by at most 0.03."], "outcome": "The top is a saddle that was converged on DFT's forces, with a negative curvature along its mode. DFT relaxations from its two sides gave the structures before and after it. Those could stop at 0.05 eV/Å, so either may be a shelf and no true minimum.", "top_above_the_reactants_eV": {"rev-vdW-DF2": 1.18, "r²SCAN+rVV10": 1.22, "optB88-vdW": 1.31, "RPBE": 1.26, "range": "0.13 eV, 10% of their mean size (0.13 eV without RPBE)"}, "reaction_energy_eV": {"rev-vdW-DF2": -0.13, "r²SCAN+rVV10": -0.17, "optB88-vdW": -0.04, "RPBE": -0.24, "range": "0.20 eV, 138% of their mean size (0.13 eV without RPBE)", "signs": "agree"}, "rates": {"about": "By transition-state theory, at kT/h over the highest in free energy of the top and the two sides, with no tunnelling, diffusion or count of equivalent paths. Where two fragments meet, a constant is per site, and is to be multiplied by both coverages. The adsorbate's atoms vibrate harmonically on a rigid slab, with imaginary modes and those under 50 cm⁻¹ raised to that, which understates the entropy of what is loosely bound.", "°C": [200, 300, 400], "forward": {"rev-vdW-DF2_zero_point_change_to_the_top_eV": -0.05, "rev-vdW-DF2_prefactor_over_the_top_at_300_°C_per_s": "3.2e+12", "log10_rate_constant_per_s": {"rev-vdW-DF2": [0.4, 2.5, 4.0], "r²SCAN+rVV10": [0.0, 2.2, 3.8], "optB88-vdW": [-1.0, 1.4, 3.1], "RPBE": [-0.4, 1.9, 3.5], "range": [1.4, 1.1, 0.9], "range_without_RPBE": [1.4, 1.1, 0.9]}}, "backward": {"rev-vdW-DF2_zero_point_change_to_the_top_eV": -0.03, "rev-vdW-DF2_prefactor_over_the_top_at_300_°C_per_s": "1.9e+12", "log10_rate_constant_per_s": {"rev-vdW-DF2": [-1.4, 1.0, 2.7], "r²SCAN+rVV10": [-2.2, 0.3, 2.1], "optB88-vdW": [-1.8, 0.7, 2.4], "RPBE": [-3.4, -0.6, 1.3], "range": [2.0, 1.6, 1.4], "range_without_RPBE": [0.8, 0.7, 0.6]}}}, "in_rev-vdW-DF2": {"apart": {"SiBrCH3*": "Si to 1 Mo and 1 Si", "CH3*": "C to 1 Si", "SiBr*": "Si to 1 Mo and 4 Si"}, "along_the_path": {"before": {"eV_against_the_top_on_the_structures_mesh": -0.28, "parting_C1–Si5_Å": 1.93, "bonded": "Si to 1 Mo and 3 Si"}, "top": {"eV_against_the_top_on_the_structures_mesh": 0.0, "parting_C1–Si5_Å": 2.14, "bonded": "C to 1 Si; Si to 1 Mo and 4 Si"}, "after": {"eV_against_the_top_on_the_structures_mesh": -1.31, "parting_C1–Si5_Å": 3.51, "bonded": "C to 1 Si; Si to 2 Mo and 4 Si"}}, "at_the_top": {"bonds_to_the_slab_Å": {"C1–Si(s)": [2.27], "Si5–Si(s)": [2.4, 2.54, 2.65, 2.88], "Si5–Mo(s)": [2.62]}, "own_bonds_Å": {"C1–H2": 1.1, "C1–H3": 1.11, "C1–H4": 1.1, "C1–Si5": 2.14, "Si5–Br6": 2.31}, "bader_charge_e": -0.33, "bader_charges_e": {"C1": -0.68, "H2": 0.06, "H3": 0.04, "H4": 0.05, "Si5": 0.82, "Br6": -0.62}, "work_function_eV": {"clean": 4.58, "with_it": 4.41}, "d_band_centre_of_the_bonded_atoms_when_clean_eV": -0.28, "largest_move_of_a_slab_atom_Å": 0.85, "wavenumbers_cm-1": "147i 36 79 105 147 172 223 236 367 404 622 710 1195 1357 1368 2886 2966 3044", "structure_Å": "C1 0.00 0.00 2.07; H2 0.05 -0.99 2.55; H3 -1.09 0.21 2.02; H4 0.44 0.78 2.71; Si5 1.62 -0.29 0.71; Br6 3.07 -0.49 2.50; Si(s) -0.49 0.54 -0.08; Si(s) 2.38 -0.79 -1.77; Mo(s) 1.57 1.61 -1.10; Si(s) 0.69 -2.36 -0.42; Si(s) 4.01 0.81 -0.48"}}, "doubts": ["Some of these results are doubtful; see the notes after them."], "notes_on_the_results": {"doubts": ["SiBr* moves distant atoms of the slab by up to 0.43 Å, so its energy may include a change of the face itself.", "The top moves an atom of the slab by 0.85 Å, so it doesn't simply lie on the face as that was cut."]}, "run_times": ["a search for a fragment's poses with the learned potential PET-MAD (90 atoms): 562 s on 16 vCPUs (AMD EPYC).", "a search for a step's saddles with the learned potential PET-MAD (90 atoms): 1,235 s on 16 vCPUs (AMD EPYC).", "rev-vdW-DF2 search for a saddle and its ends in our DFT code, with the learned potential PET-MAD choosing the steps (90 atoms): 442 s on 16 vCPUs (AMD EPYC).", "rev-vdW-DF2 relaxation of a slab in our DFT code (84 atoms): 23 s on 16 vCPUs (AMD EPYC).", "rev-vdW-DF2 single point on a slab in our DFT code, with a search for lower electronic states, 3 runs (84 to 90 atoms): 16 to 297 s each on 16 vCPUs (AMD EPYC).", "r²SCAN+rVV10 single point on a slab in our DFT code, with a search for lower electronic states, 2 runs (84 to 90 atoms): 92 to 158 s each on 16 vCPUs (AMD EPYC).", "optB88-vdW single point on a slab in our DFT code, with a search for lower electronic states, 2 runs (84 to 90 atoms): 29 to 51 s each on 16 vCPUs (AMD EPYC).", "RPBE single point on a slab in our DFT code, with a search for lower electronic states, 2 runs (84 to 90 atoms): 41 s each on 16 vCPUs (AMD EPYC).", "searches for saddles and their ends with a learned potential, and not DFT (90 atoms): 12 s on one shared H100.", "rev-vdW-DF2 force constants of an adsorbate by finite differences in our DFT code (90 atoms): 574 s on 16 vCPUs (AMD EPYC)."]}